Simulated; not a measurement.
{"formula": "LaAu2Al3", "space_group": "C2/m", "property": "Bader charges", "method": {"name": "r²SCAN, with Bader's analysis of the density", "program": "our DFT code", "known_error": "In our tests on over 100 crystals, our DFT code's and VASP's mean charges of an element differed by 0.01 e in the median, and by about 0.3 e at most, in perchlorates, where our DFT code's match a calculation with all the electrons."}, "notes": ["Sites are numbered by element in the order of the structure's list, and are given only where an element's atoms differ by 0.05 e or more.", "A Bader charge is not an oxidation state: in a salt it's usually smaller, and in an alloy it also counts how the atoms share the space.", "Our own script averages the atoms' charges, and gives any maximum of the density on a bond between two like atoms of a non-metal or metalloid to those atoms.", "Electrons between the atoms, as in an electride, count as an atom's unless the density has a maximum there.", "The values leave out spin–orbit coupling."], "structure": {"cell": {"a": 16.951, "b": 4.287, "c": 10.279, "beta": 105.18}, "sites": [["La", "2a", 0, 0, 0], ["La", "4i", 0.1564, 0, 0.7055], ["Au", "4i", 0.1997, 0, 0.1167], ["Au", "4i", 0.3521, 0, 0.5423], ["Au", "4i", 0.4785, 0, 0.2237], ["Al", "2d", 0, 0.5, 0.5], ["Al", "4i", 0.0449, 0, 0.3615], ["Al", "4i", 0.212, 0, 0.3767], ["Al", "4i", 0.3354, 0, 0.0399], ["Al", "4i", 0.3694, 0, 0.7999]], "relaxed_in": "r²SCAN", "starting_structure": "a calculated one from the Alexandria database"}, "values": {"mean_charges_e": {"La": 1.58, "Au": -2.76, "Al": 1.31}, "charges_of_unlike_sites_e": {"La1": 1.62, "La2": 1.56, "Au1": -2.87, "Au2": -2.97, "Au3": -2.42, "Al1": 1.01, "Al2": 1.04, "Al3": 1.6, "Al4": 1.43, "Al5": 1.32}, "mean_basin_volumes_Å3": {"La": 22.1, "Au": 32.9, "Al": 10.7}}, "ground_state": {"method": "r²SCAN", "program": "our DFT code", "energy_above_hull_meV_per_atom": 33, "magnetic_order": "none"}, "run_times": {"this_property": ["Our DFT code, r²SCAN single point with Bader charges (18 atoms, 288 k-points): 29 s on 16 vCPUs (AMD EPYC)."]}}